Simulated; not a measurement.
{"formula": "CdAlSbTe", "space_group": "R3m", "property": "point defect", "of": {"defect": "N on Te's site"}, "method": {"name": "r²SCAN+rVV10 supercell at one k-point, searched from several starting structures in PBEsol, corrected for its size, and set against HSE06's band edges", "program": "VASP 6.6.1, with our DFT code for the band edges and the permittivity, and pydefect 0.10.1 for the correction", "known_error": "Twenty-four acceptors' levels were 0.26 eV from measured ones on average, and mostly too deep; formation energies were 0.5 eV off for Schottky and Frenkel pairs, nearly all in halides, and a like calculation of neutral oxygen vacancies was 0.8 eV off."}, "notes": ["Charges from +1 to −1 were calculated, in a supercell of 48 atoms whose images lie 11.8 Å apart. There, at one mean-value k-point, away from Γ, VASP relaxed ten defect structures with PBEsol, and then, with r²SCAN+rVV10, the best at each charge that the defect held. A relaxation stops, often at its first step in the second functional, once it is predicted to gain under 4 meV more in the first or 8 meV in the second, and that gain is counted. One that runs out of steps may have up to 50 meV left. The size correction (after Kumagai and Oba) uses a static permittivity of 11.0 to 11.6 by axis.", "N₂ is taken as no richer than at 1000 K and 1 bar, and all else is at 0 K.", "Only the nearest neighbours are listed, so longer bonds may be left out.", "The remaining notes are on the crystal's structure and ground state.", "The gap in r²SCAN+rVV10 is typically 20 to 30% too narrow, by our tests.", "With spin–orbit coupling a gap in r²SCAN+rVV10 is usually too narrow, so it needn't be nearer the real one than the gap without."], "caution": "Some of these results are doubtful; see the notes after them.", "structure": {"cell": {"a": 4.44, "c": 22.177}, "sites": [["Cd", "3a", 0, 0, 0], ["Al", "3a", 0, 0, 0.4946], ["Sb", "3a", 0, 0, 0.1249], ["Te", "3a", 0, 0, 0.614]], "relaxed_in": "r²SCAN+rVV10", "starting_structure": "a calculated one from the Materials Project"}, "values": {"host_band_gap_eV": 1.78, "stable_charges": [0, -1], "transition_levels": [{"charges": "0/-1", "above_valence_band_eV": 0.05, "below_conduction_band_eV": 1.73, "kind": "shallow acceptor"}], "formation_energy_with_fermi_level_at_valence_band_top_eV": {"0": 3.99, "-1": 4.04}, "formation_energy_with_fermi_level_in_mid_gap_eV": 3.15, "growth_for_these_energies": {"favours_the_defect": "most", "chemical_potentials_from_elements_at_0_K_eV": {"N": -2.88, "Te": -0.87}, "in_equilibrium_with": ["the phases into which the crystal would decompose, in its place", "solid AlSb from the Materials Project", "solid CdTe from the Materials Project", "solid AlN from the Materials Project", "solid CdSb from the Materials Project"]}}, "ground_state": {"method": "r²SCAN+rVV10", "program": "our DFT code", "energy_above_hull_meV_per_atom": 15, "magnetic_order": "none"}, "notes_on_the_results": {"notes": ["Aligned by the mean electrostatic potential, HSE06's valence-band top lies 0.21 eV below r²SCAN+rVV10's, and its conduction-band bottom 0.07 eV above r²SCAN+rVV10's, whose gap is 1.49 eV with the supercell's settings. These values leave out spin–orbit coupling, which narrows the ground state's gap by 0.23 eV. Unless it is said below, a deep level stays put while those edges move, so its depth changes by that edge's shift.", "The level (0/−1) is shallow: no deeper state of its hole was found by a search that began in PBEsol, and a hydrogen-like model with a calculated band mass of 0.45 free-electron masses binds it by roughly 0.049 eV.", "At a charge of −1, it has 1 Al at 1.84 Å and 3 Cd at 2.24 Å, where Te had 1 Al at 2.65 Å and 3 Cd at 2.82 Å, and one Al atom has moved 0.7 Å towards the defect's site.", "These energies put the crystal 15 meV per atom above its competing phases of other formulas, which is within the functional's error, so it is taken as level with them, which narrows the chemical potentials' range or fixes them.", "With the Fermi level at the valence-band top, the formation energy is 5.58 eV at a charge of +1. By these runs that charge is never stable, and in a larger cell the defect may not keep it."]}, "run_times": {"this_property": ["Our DFT code, r²SCAN single point, 2 runs (4 atoms): 2 s (75 k-points) and 7 s (338 k-points) on 4 vCPUs.", "Our DFT code, r²SCAN single point with band energies, 3 runs (4 atoms): from 3 s (75 k-points, bands at 3 k-points) to 14 s (196 k-points, bands at 4 k-points) on 4 vCPUs (AMD EPYC), summing to 23 s.", "Our DFT code, HSE06 single point with band energies (4 atoms, 75 k-points, bands at 1 k-point): 25 s on 16 vCPUs (AMD EPYC).", "Our DFT code, r²SCAN DFPT Γ-point phonons, permittivity and Born charges with their ground state (4 atoms, 108 k-points, 432-point k-mesh for the density and further k-points of its own for the field's response): 3.5 min on 4 vCPUs (Intel Xeon).", "pydefect, finite-size charge corrections, 9 runs: 2 s each on 4 vCPUs, summing to 18 s.", "Its runs, timed or not, include those on the perfect crystal, and any on an element, but not those behind its hull of competing phases."]}}